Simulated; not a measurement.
{"molecule": "CuCp(CO)", "what": "The cross section and rate for the ionisation of carbonyl(cyclopentadienyl)copper by electrons, with its polarisability, in the gas", "formula": "C6H5CuO", "ligands": {"Cp": "cyclopentadienyl", "CO": "carbonyl"}, "about": "Each species is calculated as one molecule in vacuum, in its lowest form found. Molecules are chosen to fill series, and some have never been made.", "series": ["The ions of MCp(CO), in the gas", "The ions of Cu(CO)X, in the gas", "The ions of CuCpL (L neutral), in the gas"], "method": {"structure": "The lowest form found of the neutral, a singlet, from starts that the learned potential OrbMol-v2 proposed. It was relaxed in ωB97X-D3(BJ), in PySCF.", "cross_section": "The binary-encounter-Bethe (BEB) model of Kim and Rudd (Phys. Rev. A 50, 3954), a formula with no fitted constant, on the binding and kinetic energies of Hartree–Fock orbitals from PySCF 2.15.1. Those are in def2-TZVP. The level with the largest share (98%) of the orbital that ωB97X-D3(BJ)'s ion lacks is moved to ωB97M-V's vertical ionisation energy, as is any that lies above that, and the others keep Hartree–Fock's energies, which are often too deep. The rates depend strongly on those levels, so they're rougher than the peak. It's the total over all the ions that a collision gives, but leaves out excitation followed by autoionisation. Orbitals of like energies are listed together. Atoms beyond Ne have that basis uncontracted, and SBKJC core potentials, after Huo and Kim (Chem. Phys. Lett. 319, 576). Ionisation from those cores is left out.", "on_G₀W₀'s_levels": "The same sum, on ωB97X-D3(BJ)'s orbitals in that basis, with their binding energies from PySCF's G₀W₀ (density-fitted, by analytic continuation), and with no level moved. Each estimates a band of the photoelectron spectrum, without spin–orbit coupling, though beyond about 20 eV a real band often breaks up into satellites. Levels that DFT puts deeper than 40 eV only keep DFT's energies, and are marked so. A level's make-up is Löwdin's, in the free atoms' orbitals.", "dipole_and_polarisability": "ωB97M-V without its VV10 term, in PySCF, with all electrons in x2c-TZVPPall and diffuse functions. The polarisability is the electronic part alone, from the dipole in small static fields."}, "checks_against_measurements": ["On 1 measured peak cross section of a transition metal's compound, BEB on Hartree–Fock's levels is off by 0.30 Å² (2.0%), but that is too few to judge. BEB on G₀W₀'s levels is off by 9.7%.", "The rates, and the cross sections away from the peak, aren't checked.", "On 23 measured first photoelectron bands of transition metals' compounds (mostly closed shells), G₀W₀ is off by a mean of 0.25 eV (2.6%) and at most 0.7 eV, which passes the limit of 5% that was set beforehand. Their deeper levels aren't checked.", "On 16 measured polarisabilities (of hydrides, halides, three metallocenes and OsO4), ωB97M-V is off by a mean of 0.31 Å³ (3.6%), which passes the limit of 6% that was set beforehand, as do its trends. It had no case like this one, so this counts as unchecked."], "vertical_ionisation_energy_eV": {"ωB97M-V": 8.02, "PBE0-D3(BJ)": 8.02, "r²SCAN-D4": 8.05, "B2GP-PLYP-D3(BJ)": 8.17, "CCSD(T)": 8.12}, "Hartree–Fock_orbitals_[binding_eV,kinetic_eV,electrons]": [[7.9, 40.1, 4, "moved to the ionisation energy"], [13.1, 208.9, 2], [13.7, 157.8, 4], [13.8, 70.6, 4], [14.2, 26.4, 2], [14.5, 221.8, 4], [15.2, 105.4, 4], [18.2, 57.4, 4], [18.6, 44.9, 2], [19.2, 62.3, 2], [19.7, 37.0, 4], [22.8, 71.2, 2], [25.7, 41.9, 4], [31.5, 38.0, 2], [42.0, 78.2, 2], [93.1, 137.6, 6], [141.8, 72.2, 2], [306.2, 436.0, 12], [563.1, 794.5, 2]], "BEB_cross_section_Å²": {"10 eV": 0.775, "12 eV": 1.52, "15 eV": 2.65, "20 eV": 5.14, "30 eV": 9.53, "50 eV": 13.8, "70 eV": 15.1, "100 eV": 15.3, "200 eV": 13.1, "500 eV": 8.36, "1000 eV": 5.28}, "its_peak": {"eV": 88, "Å²": 15.4}, "BEB_rate_coefficient_for_Maxwellian_electrons_m³_per_s": {"kT = 2 eV": {"value": 8e-16, "with_the_methods'_highest_and_lowest_ionisation_energies": [7.3e-16, 8e-16]}, "kT = 3 eV": {"value": 4.4e-15, "with_the_methods'_highest_and_lowest_ionisation_energies": [4.2e-15, 4.4e-15]}, "kT = 5 eV": {"value": 2.2e-14, "with_the_methods'_highest_and_lowest_ionisation_energies": [2.1e-14, 2.2e-14]}, "kT = 10 eV": {"value": 1e-13, "with_the_methods'_highest_and_lowest_ionisation_energies": [1e-13, 1e-13]}}, "on_G₀W₀'s_levels": {"G₀W₀_levels_[binding_eV,kinetic_eV,electrons,make-up]": [[8.0, 56.2, 4, "87% C 2p"], [10.1, 220.2, 2, "78% Cu 3d"], [10.6, 253.8, 4, "96% Cu 3d"], [11.0, 192.3, 4, "70% Cu 3d, 22% C 2p"], [12.9, 42.8, 4, "75% C 2p"], [13.1, 29.2, 2, "89% C 2p"], [13.6, 58.4, 4, "60% C 2p, 24% H 1s"], [16.3, 63.3, 2, "32% C 2p, 22% O 2p"], [16.7, 57.0, 4, "66% O 2p, 29% C 2p"], [17.3, 34.2, 2, "51% C 2p, 28% H 1s"], [17.7, 37.2, 4, "48% C 2p, 25% C 2s"], [19.7, 70.4, 2, "48% O 2p, 23% C 2s"], [22.2, 42.6, 4, "55% C 2s, 30% C 2p"], [26.7, 38.5, 2, "63% C 2s, 25% C 2p"], [35.7, 79.3, 2, "58% O 2s"], [80.2, 137.4, 6, "100% Cu 3p", "DFT's"], [124.0, 72.1, 2, "98% Cu 3s", "DFT's"], [280.2, 435.4, 12, "99% C 1s", "DFT's"], [526.0, 793.7, 2, "100% O 1s", "DFT's"]], "BEB_cross_section_Å²": {"10 eV": 0.614, "12 eV": 1.38, "15 eV": 3.05, "20 eV": 6.35, "30 eV": 11.7, "50 eV": 16.6, "70 eV": 18.0, "100 eV": 18.1, "200 eV": 15.4, "500 eV": 9.74, "1000 eV": 6.14}, "its_peak": {"eV": 86, "Å²": 18.2}, "BEB_rate_coefficient_for_Maxwellian_electrons_m³_per_s": {"kT = 2 eV": 7.6e-16, "kT = 3 eV": 4.7e-15, "kT = 5 eV": 2.6e-14, "kT = 10 eV": 1.2e-13}, "agreement": "Its first level, at 8.01 eV, is within 1% of ωB97M-V's vertical ionisation energy without its spin–orbit shift. Its peak is 19% above that on Hartree–Fock's levels, and its rate at kT = 3 eV is 5% above theirs."}, "in_ωB97M-V": {"dipole_moment_D": 1.09, "mean_polarisability_Å³": 14.1}, "atoms_in_ωB97X-D3(BJ)_Å": "Cu 0.000 0.000 0.000; C -0.282 -0.488 2.118; C -1.460 0.150 1.628; C -1.104 1.464 1.201; C 0.294 1.637 1.427; C 0.802 0.431 1.994; H -0.225 -1.495 2.534; H -2.460 -0.282 1.603; H -1.784 2.211 0.792; H 0.869 2.541 1.222; H 1.833 0.250 2.299; C 0.342 -0.633 -1.651; O 0.555 -1.032 -2.691", "run_times": ["ωB97X-D3(BJ) relaxations of a neutral species, with its vibrations, and its single points in four functionals and with spin–orbit coupling, and its ions at that structure, its Hartree–Fock orbitals and its dipole in small fields, in PySCF (13 atoms): 564 s on 8 vCPUs (Intel Xeon).", "ωB97X-D3(BJ) single points of a neutral and its cation, with the neutral's Hartree–Fock orbitals and G0W0 levels, in PySCF (13 atoms): 150 s on 8 vCPUs (Intel Xeon)."]}